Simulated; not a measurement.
{"formula": "Ga3Al2P3S3", "space_group": "Pmm2", "property": "point defect", "of": {"defect": "Ga on Al's site"}, "method": {"name": "r²SCAN supercell at one k-point, searched from several starting structures in PBEsol, corrected for its size, and set against HSE06's band edges", "program": "VASP 6.6.1, with our DFT code for the band edges and the permittivity, and pydefect 0.10.1 for the correction", "known_error": "This sort of defect wasn't checked systematically, but donors' levels deeper than 0.1 eV were 0.4 eV from measured ones on average, and anion vacancies' 0.6 eV, and localised holes were up to 0.8 eV too deep; formation energies were 0.5 eV off for Schottky and Frenkel pairs, nearly all in halides, and a like calculation of neutral oxygen vacancies was 0.8 eV off."}, "notes": ["Charges from +2 to −2 were calculated, in a supercell of 66 atoms whose images lie 10.8 Å apart. There, at one mean-value k-point, away from Γ, VASP relaxed 19 defect structures with PBEsol, and then, with r²SCAN, the best at each charge that the defect held. A relaxation stops, often at its first step in the second functional, once it is predicted to gain under 4 meV more in the first or 8 meV in the second, and that gain is counted. One that runs out of steps may have up to 50 meV left. The size correction (after Kumagai and Oba) uses a static permittivity of 8.6 to 10.1 by axis.", "An electron that might trap itself beside it wasn't sought. Only the nearest neighbours are listed, so longer bonds may be left out. HSE06 often makes so wide a gap too narrow, by a few tenths of an eV or, in the widest, by over 2 eV, so levels may lie further from one edge or both than is given, and one just inside the true gap may be missed. The edges' error also passes into the formation energies of charged states, and of those with a shallow or localised carrier.", "The remaining notes are on the crystal's structure and ground state.", "The gap in r²SCAN is typically 20 to 30% too narrow, by our tests."], "caution": "Some of these results are doubtful; see the notes after them.", "structure": {"cell": {"a": 3.784, "b": 11.364, "c": 5.423}, "sites": [["Ga", "1a", 0, 0, 0], ["Ga", "2h", 0.5, 0.1678, 0.492], ["Al", "2g", 0, 0.344, 0.9824], ["P", "1c", 0.5, 0, 0.7445], ["P", "2g", 0, 0.1737, 0.2393], ["S", "1b", 0, 0.5, 0.2175], ["S", "2h", 0.5, 0.3362, 0.7348]], "relaxed_in": "r²SCAN", "starting_structure": "a calculated one, made by putting other elements into a structure from the Materials Project or the Crystallography Open Database and relaxing it with the learned potential PET-OMat"}, "values": {"host_band_gap_eV": 2.67, "stable_charges": [1, 0], "transition_levels": [{"charges": "+1/0", "above_valence_band_eV": 0.19, "below_conduction_band_eV": 2.48, "kind": "hole localised at the defect"}], "formation_energy_with_fermi_level_at_valence_band_top_eV": {"+1": -0.29, "0": -0.1, "-1": 3.28, "-2": 5.86}, "formation_energy_with_fermi_level_in_mid_gap_eV": -0.1, "growth_for_these_energies": {"favours_the_defect": "most", "chemical_potentials_from_elements_at_0_K_eV": {"Ga": -0.53, "Al": -1.57}, "in_equilibrium_with": ["the phases into which the crystal would decompose, in its place", "solid Al₂S₃ from the Materials Project", "solid GaAlS₃ (structure by analogy)"]}, "opposite_growth": {"chemical_potentials_from_elements_at_0_K_eV": {"Ga": 0.0, "Al": -0.44}, "in_equilibrium_with": ["the phases into which the crystal would decompose, in its place", "solid GaP from the Materials Project", "solid AlP from the Materials Project"], "adds_to_formation_energy_eV": 0.6}, "unpaired_electrons": {"+1": 1, "0": 0}, "capture_of_a_carrier": {"charge_before": 1, "captures": "electron", "zero_phonon_line_eV": 2.48, "relaxation_energy_eV": 0.59, "mean_phonon_energy_meV": 37, "huang_rhys_factor": 15.7, "classical_barrier_to_nonradiative_capture_eV": 1.53, "emission_peak_if_radiative_eV": 1.89, "emission_width_at_300_K_eV": 0.44}}, "ground_state": {"method": "r²SCAN", "program": "our DFT code", "energy_above_hull_meV_per_atom": 37, "magnetic_order": "none"}, "notes_on_the_results": {"notes": ["Aligned by the mean electrostatic potential, HSE06's valence-band top lies 0.35 eV below r²SCAN's, and its conduction-band bottom 0.11 eV above r²SCAN's, whose gap is 2.21 eV with the supercell's settings. Unless it is said below, a deep level stays put while those edges move, so its depth changes by that edge's shift.", "At the level (+1/0) the hole is localised on a pair of S that were 3.78 Å apart. Its energy is taken from the orbital that it empties, in the distorted cell with that orbital filled, since r²SCAN would spread it out, and moves with the valence-band top from r²SCAN to HSE06. No negative state was found to be stable in the gap (though the crossing (0/−2) lies only 0.31 eV inside the conduction band).", "At a charge of 0, it has 3 S at 2.22 to 2.37 Å and 1 P at 2.37 Å, where Al had 3 S at 2.18 to 2.32 Å and 1 P at 2.39 Å. At a charge of +1 the defect has the localised hole. It is shared by two S, which close from 3.78 to 3.15 Å and hold 45% and 40% of its orbital.", "At a charge of −2 it or the atoms near it can rearrange, but the best such structure that was found misses being stable by 0.62 eV where it comes nearest: it has 2 S at 2.28 to 2.75 Å, 1 P at 2.62 Å and 1 Al at 2.71 Å, where Al had 3 S at 2.18 to 2.32 Å and 1 P at 2.39 Å (of which 1 S is now 4.08 Å away), and lies 1.8 Å off the site.", "These energies put the crystal 37 meV per atom above its competing phases of other formulas, so it is taken as level with them, which narrows the chemical potentials' range or fixes them.", "At a charge of +1 the defect can capture an electron from the conduction-band bottom, which frees 2.48 eV. The atoms then move, by 3.1 amu^½ Å in mass-weighted distance, and give 0.59 eV to phonons, so the emission peaks at 1.89 eV. Of that relaxation, 0.08 eV is the correction for the cell's size, mostly for the ions' polarisation beyond it. The motion and its forces are only those within the cell. By the forces that set off that motion, the phonons' mean energy is 37 meV, and so the Huang–Rhys factor is 16. That makes the band 0.35 eV wide at half its height in the cold, and 0.44 eV at 300 K. The two states' parabolas cross 1.5 eV up, which is the classical barrier to capture without light. Any error in HSE06's gap passes into these energies. Stiff modes rule the phonons' mean energy, so the Huang–Rhys factor is a lower bound. In our tests in GaN, this method's emission peaks were 0.15 to 0.9 eV too low.", "With the Fermi level at the valence-band top, the formation energy is 1.50 eV at a charge of +2. By these runs that charge is never stable, and in a larger cell the defect may not keep it.", "With the Fermi level less than 0.29 eV above the valence-band top its energy is below zero, so it would form until it had pushed the Fermi level back."]}, "run_times": {"this_property": ["Our DFT code, r²SCAN single point (11 atoms, 40 k-points): 10 s on 4 vCPUs (Intel Xeon).", "Our DFT code, HSE06 single point with band energies (11 atoms, 36 k-points, bands at 4 k-points): 73 s on 16 vCPUs (Intel Xeon).", "Our DFT code, r²SCAN single point with band energies (11 atoms, 96 k-points, bands at 4 k-points): 18 s on 4 vCPUs (Intel Xeon).", "Our DFT code, r²SCAN DFPT Γ-point phonons, permittivity and Born charges with their ground state (11 atoms, 64 k-points, further k-points of its own for the field's response): 59 s on 16 vCPUs (Intel Xeon).", "pydefect, finite-size charge corrections, 21 runs: 2 to 7 s each on 4 vCPUs (AMD EPYC), summing to 68 s.", "Its runs, timed or not, include those on the perfect crystal, and any on an element, but not those behind its hull of competing phases."]}}